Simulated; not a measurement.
{"formula": "YAgTe2", "space_group": "P-42_1m", "property": "refractive index and optical absorption", "method": {"name": "r²SCAN+rVV10 by independent particles, moved to HSE06's gap, without excitons, local fields, phonons or spin–orbit coupling", "program": "dft", "known_error": "In our tests on 54 crystals with direct gaps over 1.2 eV, it missed the refractive index measured below the gap by 3% on average, while Abbe numbers were about a quarter too high, and absorption near the edge was often only half the measured."}, "notes": ["If p, d or f levels of Te form a band edge, spin–orbit coupling mixes them, which can brighten a weak or forbidden transition, though not one that parity forbids, and can shrink the spread between polarisations.", "The onsets share the error of HSE06's gap. In our tests on 80 compounds of Cu or Ag, HSE06 missed the measured gap by 0.35 eV on average, and was usually too narrow.", "Coordinates of k are in the reciprocal axes of the conventional cell.", "The remaining notes are on the crystal's structure and ground state.", "r²SCAN+rVV10 puts Cu's and Ag's filled d levels too high, so such a compound's gap is typically 0.6 to 1.1 eV too narrow, and can close."], "caution": "Some of these results are doubtful; see the notes after them.", "structure": {"cell": {"a": 7.112, "c": 4.634}, "sites": [["Ag", "2a", 0, 0, 0], ["Y", "2c", 0, 0.5, 0.2], ["Te", "4e", 0.2026, 0.7026, 0.7127]], "relaxed_in": "r²SCAN+rVV10", "starting_structure": "a calculated one from the Materials Project"}, "values": {"refractive_index_at_long_wavelengths": 3.05, "electronic_permittivity": 9.3, "refractive_index_at_589_nm": 3.72, "refractive_index_at_589_nm_by_polarisation": {"across c": 3.74, "along c": 3.66}, "birefringence_at_long_wavelengths": 0.096, "birefringence_at_589_nm": 0.081, "abbe_number": null, "onset_of_direct_absorption_at_1_per_μm_eV": 1.96, "onset_above_band_gap_eV": 0.51, "onset_of_direct_absorption_at_10_per_μm_eV": 2.54, "direct_absorption_at_589_nm_per_μm": 2.5, "efficiency_of_an_ideal_solar_cell_0.5_μm_thick_by_direct_absorption_percent": 18.7}, "ground_state": {"method": "r²SCAN+rVV10", "program": "dft", "energy_above_hull_meV_per_atom": 2, "magnetic_order": "none"}, "notes_on_the_results": {"notes": ["Every transition is moved up by 0.39 eV, which makes the least direct gap 1.49 eV, as in HSE06. The band gap in HSE06 is 1.45 eV, and without phonons nothing is absorbed between the two.", "The transition across r²SCAN+rVV10's least direct gap, at a point near k = (0, 0, 0.04), is forbidden or nearly so: its Kane energy 2|p|²/m is under 0.01 eV. The first transition at that point whose mean Kane energy is 1 eV or more lies 0.50 eV higher.", "Direct absorption that is under 1 per μm, but can still matter in a thick piece, begins at the least direct gap of 1.49 eV.", "Some polarisation reaches 1 per μm at 1.85 eV, and at 2.12 eV all of them do, a spread of 0.27 eV. By axis, it is first reached at 2.12 eV across c and 1.85 eV along c.", "Up to 8 eV, the mean ε₂, smoothed, has peaks of 14 at 2.7 eV and 13 at 3.5 eV.", "Light of 589 nm lies above the direct gap, so the index there is the real part of a complex one, which we haven't tested and which can change fast with the wavelength. The mean index rises by 1.5159 from 656 to 486 nm, for an Abbe number of 1.8, which doesn't count, since the crystal absorbs at or near those wavelengths.", "Sunlight (AM1.5G) offers 30.9 mA/cm² above the band gap of 1.45 eV, of which a film 500 nm thick on a mirror, with no reflection at its front, absorbs 17.9. With only the radiative loss of a perfect absorber with that gap, a film's efficiency would be 18.7%.", "Spin–orbit coupling, which is left out, narrows the least direct gap by 0.08 eV, and may move the onsets by as much.", "The remaining notes are on the crystal's structure and ground state.", "Only estimates put some other structures of this formula higher, so one may still be lower. They rest on stored DFT results in the DFT code's r²SCAN, shifted by a fit to the scale of the DFT code's r²SCAN+rVV10. Only the shift depends on structures that a learned potential relaxed."]}, "run_times": {"this_property": ["HSE06 single point with band energies (8 atoms, 64 k-points, bands at 2 k-points): 81 s on 16 vCPUs (AMD EPYC).", "r²SCAN+rVV10 single point with independent-particle optics, 2 runs (8 atoms, 72 k-points): 14 s (1 k-point for the optics, 24 empty bands) and 1.9 min (52 empty bands) on 4 vCPUs (AMD EPYC).", "Together these used 30 vCPU-minutes."]}}